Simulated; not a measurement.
{"formula": "MgAu12Zn6", "space_group": "R-3", "property": "plasma frequency and Fermi velocity", "method": {"name": "r²SCAN", "program": "The DFT code and BoltzTraP2 26.3.1", "known_error": "In our tests on 28 metals, its plasma frequencies missed the measured ones by 13% in the median and were mostly too high, most of all in the magnets Fe and FeSn, at 1.7 and 2.6 times the measured."}, "notes": ["The sums over the Fermi surface are at 300 K, without spin–orbit coupling. The plasma frequency is Drude's, unscreened. All electrons are taken to have one mean free path λ, which isn't calculated. Correlations that make electrons heavier are left out."], "caution": "Some of these results are doubtful; see the notes after them.", "values": {"plasma_frequency_eV": 6.6, "rms_fermi_velocity_1e5_m_per_s": 10.1, "resistivity_times_mean_free_path_1e-16_ohm_m2": 11.9, "lowest_plasma_frequency_eV": 6.27, "highest_plasma_frequency_eV": 7.23, "resistivity_times_mean_free_path_along_best_axis_1e-16_ohm_m2": 9.94, "resistivity_times_mean_free_path_along_worst_axis_1e-16_ohm_m2": 13.2}, "structure": {"cell": {"a": 12.41, "c": 7.017}, "sites": [["Mg", "3a", 0, 0, 0], ["Au", "18f", 0.0027, 0.1379, 0.3381], ["Au", "18f", 0.0633, 0.5068, 0.6729], ["Zn", "18f", 0.0275, 0.7493, 0.3239]], "relaxed_in": "r²SCAN", "starting_structure": "a calculated one from the Alexandria database"}, "ground_state": {"method": "r²SCAN", "program": "dft", "energy_above_hull_meV_per_atom": 23, "magnetic_order": "none"}, "notes_on_the_results": {"notes": ["The plasma frequency is 6.27 eV in the ab plane and 7.23 along c, with a root mean square of 6.60. On their own k-mesh, these sums have 0.27 states per eV and atom at the Fermi level.", "The resistivity times λ is 13.2 × 10⁻¹⁶ Ω m² in the ab plane and 9.94 along c, with a harmonic mean of 11.9.", "A check of the slopes at some points suggests that the interpolation makes the plasma frequency about 3% too low."]}, "run_times": {"this_property": ["r²SCAN single point with band energies, 25 runs (19 atoms, 175 k-points): from 24 s (bands at 50 k-points) to 2.7 min (bands at 740 k-points) on 16 vCPUs, summing to 34 min.", "BoltzTraP2, band interpolation and Boltzmann transport, 5 runs (19 atoms, 6 bands): from 6 s (50 irreducible k-points) to 60 s (2,754 irreducible k-points) on 4 vCPUs (AMD EPYC), summing to 1.8 min.", "BoltzTraP2, band interpolation and Boltzmann transport (19 atoms, 6 bands, 8,143 irreducible k-points): 3.4 min on 32 vCPUs (Intel Xeon).", "Together these used 11 vCPU-hours."]}}